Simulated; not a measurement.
{"formula": "MgHg3S4", "space_group": "P-43m", "property": "point defect", "of": {"defect": "interstitial H"}, "method": {"name": "DD-RSH-CAM supercell at one k-point, with the atoms held where r²SCAN+rVV10 left them after a search in PBEsol, and corrected for its size", "program": "VASP 6.6.1, with our DFT code for the band gap and the permittivities, and pydefect 0.10.1 for the correction", "known_error": "Hydrogen's levels were 0.13 eV from measured ones on average in eight semiconductors."}, "notes": ["Charges from +1 to −1 were calculated, in a supercell of 48 atoms whose images lie 10.1 Å apart. There, at one mean-value k-point, away from Γ, VASP relaxed eleven defect structures with PBEsol, and then, with r²SCAN+rVV10, the best at each charge that the defect held. A relaxation stops, often at its first step in the second functional, once it is predicted to gain under 4 meV more in the first or 8 meV in the second, and that gain is counted. One that runs out of steps may have up to 50 meV left. The size correction (after Kumagai and Oba) uses a static permittivity of 16.6.", "Only its likeliest places were calculated, so a lower one may have been missed. Only the nearest neighbours are listed, so longer bonds may be left out.", "A shallow level's depth isn't the hybrid's own, since the model takes its mass and permittivity from the study in r²SCAN.", "The remaining notes are on the crystal's structure and ground state.", "Without spin–orbit coupling, a narrow gap in r²SCAN+rVV10 of a compound of Sb, Te, Hg or Tl can be too wide as well as too narrow."], "values": {"host_band_gap_eV": 1.71, "stable_charges": [1, 0], "transition_levels": [{"charges": "+1/0", "above_valence_band_eV": 1.71, "below_conduction_band_eV": 0.0, "kind": "shallow donor"}]}, "structure": {"cell": {"a": 5.83}, "sites": [["Mg", "1a", 0, 0, 0], ["Hg", "3c", 0, 0.5, 0.5], ["S", "4e", 0.2422, 0.2422, 0.2422]], "relaxed_in": "r²SCAN+rVV10", "starting_structure": "a calculated one from the Alexandria database"}, "ground_state": {"method": "r²SCAN+rVV10", "program": "our DFT code", "energy_above_hull_meV_per_atom": 54, "magnetic_order": "none"}, "notes_on_the_results": {"notes": ["VASP then ran DD-RSH-CAM on two of the defect's structures and on the perfect cell, with the atoms held. Those are the states that were stable in r²SCAN or might become so, and the hybrid hasn't tested any other charge. The valence-band top is the perfect cell's highest level, moved by r²SCAN's step from its k-point to the true top, and the gap of 1.7 eV is DD-RSH-CAM's by our DFT code. These values leave out spin–orbit coupling, which narrows the ground state's gap by 0.03 eV. DD-RSH-CAM's share of exact exchange falls from 100% at short range to 14% at long range, which is the inverse of the crystal's electronic permittivity, and is half way between at 0.4 Å.", "As the Fermi level rises through the gap, the defect's charge goes from +1 to 0. (+1/0) is shallow: no deeper state of its electron was found, and a hydrogen-like model with a calculated band mass of 0.12 free-electron masses binds it by under 0.01 eV. No negative state was found to be stable in the gap.", "Counting from the valence-band top, the study from r²SCAN+rVV10's energies, in HSE06's gap of 1.4 eV, has (+1/0) shallow, under 0.01 eV from the conduction-band bottom by a hydrogen-like model.", "At a charge of +1, it has 1 S at 1.35 Å, and one Hg atom has moved 0.8 Å away from it."]}, "run_times": {"this_property": ["Our DFT code, r²SCAN DFPT permittivity and Born charges with their ground state (8 atoms, 256 k-points, 9×9×9 k-mesh for the density and further k-points of its own for the field's response): 37 s on 16 vCPUs (AMD EPYC).", "Our DFT code, RPA@r²SCAN dielectric matrix at one q-point with its ground state (8 atoms, 4 k-points, 827 empty bands, 150 eV screening cutoff): 11 s on 16 vCPUs (AMD EPYC).", "Our DFT code, DD-RSH-CAM single point (8 atoms, 5×5×5 k-mesh): 36 s on 16 vCPUs (AMD EPYC).", "Our DFT code, r²SCAN single point, 2 runs (8 atoms): 7 s (54 k-points) and 13 s (256 k-points) on 4 vCPUs (Intel Xeon).", "Our DFT code, r²SCAN single point with band energies, 2 runs (8 atoms, 108 k-points): 5 s (bands at 3 k-points) and 9 s (bands at 51 k-points) on 4 vCPUs.", "Our DFT code, HSE06 single point (8 atoms, 5×5×5 k-mesh): 22 s on 16 vCPUs (AMD EPYC).", "Our DFT code, r²SCAN single point with band energies (8 atoms, 5×5×5 k-mesh, bands at 4 k-points): 6 s on 4 vCPUs (AMD EPYC).", "Our DFT code, r²SCAN DFPT Γ-point phonons, permittivity and Born charges with their ground state (8 atoms, 108 k-points, 9×9×9 k-mesh for the density and further k-points of its own for the field's response): 50 s on 16 vCPUs (AMD EPYC).", "pydefect, finite-size charge corrections, 13 runs: 2 to 3 s each on 4 vCPUs (AMD EPYC), summing to 30 s.", "Its runs, timed or not, include those on the perfect crystal, and the semilocal search for the defect's structures."]}}